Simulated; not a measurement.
{"formula": "Sr2YSbO6", "space_group": "P2_1/c", "property": "point defect", "of": {"defect": "F on O's site", "site": ["O", "4e", 0.1893, 0.0201, 0.2651]}, "method": {"name": "r²SCAN supercell at one k-point, searched from several starting structures in PBEsol, corrected for its size, and set against HSE06's band edges", "program": "VASP 6.6.1, with our DFT code for the band edges and the permittivity, and pydefect 0.10.1 for the correction"}, "notes": ["The remaining notes are on the crystal's structure and ground state.", "The gap in r²SCAN is typically 20 to 30% too narrow, by our tests."], "caution": "Some of these results are doubtful; see the notes after them.", "structure": {"cell": {"a": 5.814, "b": 5.865, "c": 10.07, "beta": 125.03}, "sites": [["Sr", "4e", 0.2583, 0.0328, 0.7505], ["Y", "2a", 0, 0, 0], ["Sb", "2d", 0.5, 0, 0.5], ["O", "4e", 0.1893, 0.0201, 0.2651], ["O", "4e", 0.2683, 0.7008, 0.039], ["O", "4e", 0.3438, 0.228, 0.0414]], "relaxed_in": "r²SCAN", "starting_structure": "a calculated one from the Materials Project"}, "values": {"host_band_gap_eV": 5.77, "stable_charges": [1, -1], "transition_levels": [{"charges": "+1/-1", "above_valence_band_eV": 4.29, "below_conduction_band_eV": 1.49}], "formation_energy_with_fermi_level_at_valence_band_top_eV": {"+1": -2.21, "0": 2.34, "-1": 6.36}, "formation_energy_with_fermi_level_in_mid_gap_eV": 0.67, "growth_for_these_energies": {"favours_the_defect": "most", "chemical_potentials_from_elements_at_0_K_eV": {"F": -4.43, "O": -2.67}, "in_equilibrium_with": ["elemental Sb", "solid Y₃SbO₇ from the Materials Project", "solid SrF₂ from the Materials Project", "solid Y₂O₃ from the Materials Project"]}, "capture_of_a_carrier": {"charge_before": -1, "captures": "hole", "zero_phonon_line_eV": 4.02, "relaxation_energy_eV": 1.39, "mean_phonon_energy_meV": 60, "huang_rhys_factor": 23.1, "classical_barrier_to_nonradiative_capture_eV": 1.23, "emission_peak_if_radiative_eV": 2.62, "emission_width_at_300_K_eV": 0.75}}, "ground_state": {"method": "r²SCAN", "program": "our DFT code", "energy_above_hull_meV_per_atom": 0, "magnetic_order": "none"}, "notes_on_the_results": {"notes": ["Charges from +1 to −1 were calculated, in a supercell of 80 atoms whose images lie 11.6 Å apart. There, at one mean-value k-point, away from Γ, VASP relaxed 13 defect structures with PBEsol, and then, with r²SCAN, the best at each charge that the defect held. A relaxation stops, often at its first step in the second functional, once it is predicted to gain under 4 meV more in the first or 8 meV in the second, and that gain is counted. One that runs out of steps may have up to 50 meV left. The size correction (after Kumagai and Oba) uses a static permittivity of 15.4 to 17.5 by axis. Of three sites it is on the one that is lowest at a charge of +1, by 0.02 and 0.06 eV in PBEsol. Its other charges were started only there, and on another site its levels may differ.", "Aligned by the mean electrostatic potential, HSE06's valence-band top lies 0.80 eV below r²SCAN's, and its conduction-band bottom 0.23 eV above r²SCAN's, whose gap is 4.74 eV with the supercell's settings. These values leave out spin–orbit coupling, which hardly changes the ground state's gap. Unless it is said below, a deep level stays put while those edges move, so its depth changes by that edge's shift.", "The level (+1/−1) takes more than one electron at once (negative U), and there the charge 0 lies 0.27 eV higher.", "At a charge of +1, it has 1 Sb at 2.19 Å, 1 Y at 2.32 Å and 2 Sr at 2.54 to 2.74 Å, where O had 1 Sb at 1.99 Å, 1 Y at 2.23 Å and 2 Sr at 2.53 to 2.67 Å. At a charge of −1, it has 1 Y at 2.16 Å, 2 Sr at 2.33 to 2.46 Å and 1 O at 2.57 Å, where O had 1 Sb at 1.99 Å, 1 Y at 2.23 Å and 2 Sr at 2.53 to 2.67 Å (of which 1 Sb is now 2.70 Å away), and lies 0.9 Å off the site.", "At a charge of −1 the defect can capture a hole from the valence-band top, which frees 4.02 eV. The atoms then move, by 3.9 amu^½ Å in mass-weighted distance, and give 1.39 eV to phonons, so the emission peaks at 2.62 eV. Of that relaxation, 0.37 eV is the correction for the cell's size, mostly for the ions' polarisation beyond it. The motion and its forces are only those within the cell. By the forces that set off that motion, the phonons' mean energy is 60 meV, and so the Huang–Rhys factor is 23. That makes the band 0.68 eV wide at half its height in the cold, and 0.75 eV at 300 K. The two states' parabolas cross 1.2 eV up, which is the classical barrier to capture without light. Any error in HSE06's gap passes into these energies. This capture is at the level (0/−1), 4.02 eV above the valence-band top and 1.75 eV below the conduction-band bottom. That isn't among the levels above, since the state at a charge of 0 misses being stable by 0.27 eV where it comes nearest. In that state, with one unpaired electron and 45% of the atoms' spin on one Sb and one O, it has 1 Y at 2.19 Å, 2 Sr at 2.41 to 2.58 Å and 1 Sb at 2.49 Å, where O had 1 Sb at 1.99 Å, 1 Y at 2.23 Å and 2 Sr at 2.53 to 2.67 Å, and lies 0.5 Å off the site. Stiff modes rule the phonons' mean energy, so the Huang–Rhys factor is a lower bound. The hole is taken from its band's edge, though by this method it first traps itself in this crystal, by 0.66 eV, which would lower the zero-phonon line by as much. In our tests in GaN, this method's emission peaks were 0.15 to 0.9 eV too low.", "F₂ and O₂ are taken as no richer than at 1000 K and 1 bar, and all else is at 0 K. With the Fermi level less than 2.21 eV above the valence-band top its energy is below zero, so it would form until it had pushed the Fermi level back.", "Only the nearest neighbours are listed, so longer bonds may be left out. HSE06 often makes so wide a gap too narrow, by a few tenths of an eV or, in the widest, by over 2 eV, so levels may lie further from one edge or both than is given, and one just inside the true gap may be missed. The edges' error also passes into the formation energies of charged states, and of those with a shallow or localised carrier.", "The remaining notes are on the crystal's structure and ground state.", "Learned potentials relaxed some other structures of this formula and put them higher, and DFT didn't calculate them, so one may still be lower."], "on_the_method": {"known_error": "Twenty donors' levels were 0.15 eV from measured ones on average, but the seven deeper than 0.1 eV were 0.4 off and the worst 1.4; formation energies were 0.5 eV off for Schottky and Frenkel pairs, nearly all in halides, and a like calculation of neutral oxygen vacancies was 0.8 eV off."}}, "run_times": {"this_property": ["Our DFT code, r²SCAN single point (20 atoms, 36 k-points): 12 s on 4 vCPUs (AMD EPYC).", "Our DFT code, HSE06 single point with band energies (20 atoms, 24 k-points, bands at 4 k-points): 97 s on 16 vCPUs (AMD EPYC).", "Our DFT code, r²SCAN single point with band energies (20 atoms, 64 k-points, bands at 4 k-points): 16 s on 4 vCPUs (AMD EPYC).", "Our DFT code, r²SCAN DFPT Γ-point phonons, permittivity and Born charges with their ground state (20 atoms, 36 k-points, further k-points of its own for the field's response): 40 s on 16 vCPUs (AMD EPYC).", "pydefect, finite-size charge corrections, 13 runs: 3 to 4 s each on 4 vCPUs, summing to 40 s.", "Its runs, timed or not, include those on the perfect crystal, and any on an element, but not those behind its hull of competing phases."]}}